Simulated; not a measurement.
{"formula": "AgCuP2S6", "space_group": "C2/c", "property": "relaxed structure and formation energy", "method": {"name": "r²SCAN", "program": "dft", "known_error": "On compounds other than oxides and halides in our tests, it missed measured formation enthalpies by 0.06 eV per atom and volumes by 1.6% on average. Its competing phases and elements may have used any of our builds. Put on one zero, their energies agreed within 0.13 meV per atom in nine of ten, but about one magnetic run in fifty ended in another state."}, "notes": ["The hull is built from a list of measured and predicted phases of these elements, in the same method. Most of those were relaxed by a learned potential and then loosely by DFT, which in a few left the potential's cell as it was.", "In our tests the cohesive energies of 22 transition metals missed by 0.4 eV per atom on average, and a compound carries its elements' errors in proportion.", "A label such as S1 counts that element's sites, in the structure's order.", "The formation energy is relative to fcc Ag, fcc Cu, black P (measured enthalpies usually start from red P or else from white P, which lies higher) and orthorhombic S₈.", "Our list of phases has no other structure of this formula, so none was compared.", "r²SCAN puts Cu's and Ag's filled d levels too high, so such a compound's gap is typically 0.6 to 1.1 eV too narrow, and can close."], "values": {"formation_energy_eV_per_atom": -0.189, "energy_above_hull_meV_per_atom": 88, "cohesive_energy_eV_per_atom": 3.32, "band_gap_eV": 1.88, "gap_is_direct": false, "least_direct_gap_eV": 1.91, "density_g_per_cm3": 3.34, "volume_Å3_per_atom": 21.15, "magnetic_order": "none", "dimensions_of_bonding": 3, "is_polar": false, "nearest_neighbours_Å": {"P–S": 1.98, "Cu–S": 2.25, "Ag–S": 2.48}, "neighbours": {"Ag": "6 S (2 at 2.48, 2 at 2.71 and 2 at 3.36 Å) and 2 Cu at 2.95 Å", "Cu": "4 S (2 at 2.25 and 2 at 2.50 Å) and 2 Ag at 2.95 Å [CuS₄, with angles of 90, 96, 105 and 150°]", "P": "4 S at 1.98 to 2.16 Å", "S1": "1 P at 1.98 Å, 1 Cu at 2.50 Å and 1 Ag at 2.71 Å", "S2": "1 P at 2.03 Å, 1 Cu at 2.25 Å and 1 Ag at 2.48 Å", "S3": "2 P at 2.14 and 2.16 Å (114° apart) and 1 Ag at 3.36 Å"}, "lowest_mixture_of_other_formulas": [{"formula": "CuPS3", "space_group": "P4_2/mnm", "share_of_atoms": 0.5, "formation_energy_eV_per_atom": -0.308, "structure_is_from": "the Materials Project"}, {"formula": "Ag4P2S7", "space_group": "C2/c", "share_of_atoms": 0.325, "formation_energy_eV_per_atom": -0.259, "structure_is_from": "the Materials Project"}, {"formula": "P4S10", "space_group": "P-1", "share_of_atoms": 0.175, "formation_energy_eV_per_atom": -0.221, "structure_is_from": "the Materials Project"}], "energy_above_that_mixture_meV_per_atom": 88}, "structure": {"cell": {"a": 12.747, "b": 12.414, "c": 5.905, "beta": 115.13}, "sites": [["Ag", "4e", 0, 0.2216, 0.25], ["Cu", "4e", 0, 0.7763, 0.25], ["P", "8f", 0.2232, 0.4172, 0.2381], ["S", "8f", 0.1054, 0.0808, 0.6302], ["S", "8f", 0.1512, 0.2711, 0.1089], ["S", "8f", 0.149, 0.4473, 0.5004]], "relaxed_in": "r²SCAN", "before_relaxation": {"source": "a calculated one from the Alexandria database", "space_group": "C2/c", "cell": {"a": 12.902, "b": 12.707, "c": 5.95, "beta": 115.91}, "sites": [["Ag", "4e", 0, 0.2277, 0.25], ["Cu", "4e", 0, 0.7673, 0.25], ["P", "8f", 0.2269, 0.4171, 0.236], ["S", "8f", 0.102, 0.0849, 0.6293], ["S", "8f", 0.1525, 0.2729, 0.1125], ["S", "8f", 0.1532, 0.4501, 0.4945]]}}, "notes_on_the_results": {"notes": ["DFT reaches this structure both by itself and after a learned potential has taken the relaxation's first steps. No distortion of lower symmetry was looked for, except any that an order of spins or orbitals brings, so the crystal may be unstable against one.", "Through its 6 S, Ag shares edges with 2 Cu and 2 P, and corners with 4 P. Through its 4 S, Cu shares edges with 2 Ag, and corners with 4 P. Through its 4 S, P shares an edge with 1 Ag, and corners with 2 Ag, 2 Cu and 2 P (P–S–P 114°).", "No moments survive from a start with parallel spins.", "The band gap is indirect, from a point near k = (0.57, 0.05, −0.37) to a point near k = (0.16, 0, −0.22). At their nearest, the two edges' k-points lie 0.22 Å⁻¹ apart. The least direct gap lies at a point near k = (0.6, 0.02, −0.34). Here k is in the reciprocal axes of the conventional cell."]}, "run_times": {"relaxation_and_ground_state": ["The learned potential PET-MAD, first guess at the structure, which DFT may not use (20 atoms): 20 s on 4 vCPUs (Intel Xeon).", "r²SCAN single point, 2 runs (20 atoms, 24 k-points, spin-polarised): 27 s each on 4 vCPUs (AMD EPYC).", "r²SCAN single point (20 atoms, 90 k-points): 11 s on 16 vCPUs (AMD EPYC).", "r²SCAN relaxation, 2 runs (20 atoms): 12 s (18 k-points, 9 steps) and 18 s (24 k-points, 11 steps) on 16 vCPUs (AMD EPYC).", "r²SCAN single point with band energies, 3 runs (20 atoms, 24 k-points): from 13 s (bands at 66 k-points) to 15 s (bands at 85 k-points) on 16 vCPUs (AMD EPYC), summing to 41 s.", "Together these used 27 vCPU-minutes."]}}